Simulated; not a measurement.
{"formula": "Cs3Re2SF10", "space_group": "I4/mmm", "property": "orbital make-up of the electronic states", "method": {"name": "r²SCAN, with Löwdin's projections of the states", "program": "our DFT code", "known_error": "In our tests on 61 crystals, our DFT code and VASP agreed within 0.05 eV on a centre and 1 point on a share nine times in ten, but another choice of orbitals often changes a share by 10 to 60% of itself, and typically moves a centre by 0.1 eV, or by 0.3 for an early metal's d and 0.7 for a metal's p."}, "notes": ["Our DFT code projects the states on free atoms' orbitals, made orthogonal by Löwdin's method, and our own script averages over energy, so counts and shares are approximate.", "A shell's centre is the mean energy of the middle 80% of its filled states, over all its element's atoms, and its marks are the means around their 10% and 90% points. Its count includes its share of the bonds, so a formally empty shell has one too.", "What a shell has below the lowest energy that is counted, as in the 2s bands of N, O and F, is left out, so its count can be short.", "Energies are from the Fermi level, and states are counted down to −12 eV, or −17 for Cs 5p. A shell may have gaps between its marks, so its centre is a mean and needn't be a level. Weight in a distant band can pull a mark far out, and the centre too.", "Densities of states are of both spins, and are converged to about 5%, except beside narrow peaks and in dips. Those at the Fermi level are averaged over about 0.1 eV, so beside a steep edge they take in its tail.", "The empty d shell of Cs isn't projected on, though those of Ca, Sr and Ba are. So the other atoms' figures take in part of that weight, and can read up to about a fifth higher than they would beside one of those three.", "The rest of the states lies in shells that aren't named, such as most elements' outer s, or in no orbital, as between the atoms. Most metals' empty p shells aren't projected on, so their neighbours' counts and shares take in part of that weight.", "These states are calculated without spin–orbit coupling, which would split Cs 5p and Re 5d.", "The remaining notes are on the crystal's structure and ground state.", "Without a U, r²SCAN can turn an insulating oxide or halide with moments into a metal.", "The magnetic orders were compared without spin–orbit coupling, which is strong on Re, and can change which is lowest.", "r²SCAN can give a metal moments that are too large, or that the real one lacks, and can choose the wrong order."], "caution": "The crystal's structure or ground state is in some doubt; see the notes after the results.", "values": {"filled_shells": {"Cs 5p": {"electrons_per_atom": 6.0, "centre_eV": -7.84, "lower_mark_eV": -8.3, "upper_mark_eV": -6.3}, "Re 5d": {"electrons_per_atom": 4.5, "centre_eV": -4.21, "lower_mark_eV": -7.5, "upper_mark_eV": -0.3}, "S 3p": {"electrons_per_atom": 4.3, "centre_eV": -4.06, "lower_mark_eV": -7.1, "upper_mark_eV": -2.8}, "F 2p": {"electrons_per_atom": 5.6, "centre_eV": -5.33, "lower_mark_eV": -7.3, "upper_mark_eV": -4.0}}, "states_at_the_fermi_level_per_eV_per_atom": 0.62, "mean_states_per_eV_per_atom_in_ranges_from_the_fermi_level": {"−1.5 to 0 eV": 0.21, "−0.3 to 0 eV": 0.21, "0 to 0.3 eV": 0.21, "0 to 1.5 eV": 0.12}, "shares_at_the_fermi_level_percent": {"Re 5d": 69, "F 2p": 29, "the rest": 2}, "states_at_the_fermi_level_per_eV_per_atom_of_its_element": {"Re 5d": 3.41, "S 3p": 0.0, "F 2p": 0.29}}, "structure": {"cell": {"a": 6.058, "c": 18.792}, "sites": [["Cs", "2a", 0, 0, 0], ["Cs", "4d", 0, 0.5, 0.25], ["Re", "4e", 0, 0, 0.3864], ["S", "2b", 0, 0, 0.5], ["F", "4e", 0, 0, 0.2799], ["F", "16m", 0.225, 0.225, 0.3756]], "relaxed_in": "r²SCAN", "starting_structure": "a calculated one, made by putting other elements into a structure from the Materials Project or the Crystallography Open Database and relaxing it with the learned potential PET-OMat"}, "ground_state": {"method": "r²SCAN", "program": "our DFT code", "energy_above_hull_meV_per_atom": 62, "magnetic_order": "antiferromagnetic"}, "notes_on_the_results": {"notes": ["Within 1.5 eV of the Fermi level the density of states, per eV and atom and averaged over about 0.1 eV, is highest (1.31) at −0.40 eV. It stays above half of that from −0.53 to −0.33 eV. Unaveraged, it is under 0.002, as in a gap or a very light band, from about −2.97 to −0.47 eV.", "The remaining notes are on the crystal's structure and ground state.", "The Re ions lie on a symmetry axis and, by a rough count from the net moment, may have their d level partly filled. Uniform strains that split it led to no clearly lower state, but no run started from a Jahn–Teller distortion that alternates from ion to ion. So r²SCAN could have missed a gap that needs such a distortion, or an order of the orbitals or charges.", "The ground state's Fermi level lies less than 0.1 eV above a gap of about 0.3 eV, with 2 electrons between them for every 32 atoms, and less than 0.1 eV below a gap of about 1.3 eV, with 2 holes between them for every 32 atoms."]}, "run_times": {"this_property": ["Our DFT code, r²SCAN single point with density of states (32 atoms, 108 k-points, 484-point k-mesh for the density of states, spin-polarised): 6.5 min on 16 vCPUs (Intel Xeon)."]}}